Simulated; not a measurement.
{"formula": "La2ZrS5", "space_group": "Pnma", "property": "the gap in a hybrid whose share of exact exchange follows the crystal's screening", "method": {"name": "a dielectric-dependent hybrid, starting from the crystal as relaxed in r²SCAN", "program": "dft", "run_in": "DD-r²SCANH with spin–orbit coupling", "in_general": "DD-r²SCANH is r²SCAN with a share 1/ε∞ of exact exchange at every range. Elements beyond Ni bring spin–orbit coupling, except beside some lanthanides. Zero-point motion, narrowing wide gaps by up to 1 eV, is omitted. Allowing for both, over 39 solids (Riemelmoser et al., 2026, Nat. Commun. 17, 8323) its mean error was 0.1 eV for gaps under 4.5 eV and 0.4 above. HSE06 rivals it only below 2 eV. The DFT code gives the permittivity and the levels, and our own scripts find the band edges among them.", "caveats": ["This hybrid has no fitted number, but its authors chose r²SCAN as its base by agreement with measured band gaps, and this crystal may have been among those compared."]}, "notes": ["The DFT code calculated the crystal as relaxed in r²SCAN, with no atom moved, in the dielectric-dependent hybrid DD-r²SCANH, which here is r²SCAN with 12.2% exact exchange at every range."], "values": {"band_gap_by_DD-r²SCANH_in_eV": 2.07, "excess_of_the_least_direct_gap_over_the_band_gap_by_DD-r²SCANH_in_eV": 0, "electronic_permittivity_by_r²SCAN": 8.19}, "structure": {"cell": {"a": 11.599, "b": 8.224, "c": 7.445}, "sites": [["La", "8d", 0.1724, 0.0013, 0.0529], ["Zr", "4c", 0.0093, 0.25, 0.5729], ["S", "4c", 0.0046, 0.25, 0.9417], ["S", "4c", 0.19, 0.25, 0.3576], ["S", "4c", 0.2932, 0.25, 0.8368], ["S", "8d", 0.0762, 0.5339, 0.6739]], "relaxed_in": "r²SCAN", "starting_structure": "a measured one from the Crystallography Open Database"}, "notes_on_the_results": {"notes": ["That share is the inverse of the electronic permittivity, which by perturbation theory in r²SCAN is 8.19, the mean of the principal values 7.97, 8.00 and 8.60.", "Band gap in DD-r²SCANH, with spin–orbit coupling: 2.07 eV, direct, at Γ. Without the coupling the band gap is 2.08 eV. The change that the coupling makes was found on a coarser k-mesh."]}, "run_times": {"this_calculation": ["r²SCAN DFPT permittivity and Born charges with their ground state (32 atoms, 36 k-points, further k-points of its own for the field's response): 2.7 min on 16 vCPUs (AMD EPYC).", "r²SCAN-based global hybrid single point with band energies, 2 runs (32 atoms, bands at 1 k-point): 1.8 min (8 k-points) and 4.7 min (18 k-points) on 32 vCPUs (AMD EPYC).", "r²SCAN+SOC single point with band energies (32 atoms, 12 k-points, with a search for the band edges over many further k-points): 2.1 min on 16 vCPUs (Intel Xeon).", "r²SCAN-based global hybrid+SOC single point (32 atoms, 8 k-points): 88 min on 32 vCPUs (Intel Xeon).", "Together these used 52 vCPU-hours."]}}